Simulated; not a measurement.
{"formula": "Tl2Hg2Se2S", "space_group": "P-1", "property": "Bader charges", "method": {"name": "r²SCAN+rVV10, with Bader's analysis of the density", "program": "our DFT code", "known_error": "In our tests on over 100 crystals, our DFT code's and VASP's mean charges of an element differed by 0.01 e in the median, and by about 0.3 e at most, in perchlorates, where our DFT code's match a calculation with all the electrons."}, "notes": ["A Bader charge is not an oxidation state: in a salt it's usually smaller, and in an alloy it also counts how the atoms share the space.", "Our own script averages the atoms' charges, and gives any maximum of the density on a bond between two like atoms of a non-metal or metalloid to those atoms.", "The values leave out spin–orbit coupling.", "The remaining notes are on the crystal's structure and ground state.", "Without spin–orbit coupling, a narrow gap in r²SCAN+rVV10 of a compound of Sb, Te, Hg or Tl can be too wide as well as too narrow."], "values": {"mean_charges_e": {"Tl": 0.59, "Hg": 0.41, "Se": -0.58, "S": -0.83}, "mean_basin_volumes_Å3": {"Tl": 29.9, "Hg": 24.5, "Se": 30.9, "S": 25.5}}, "structure": {"cell": {"a": 4.374, "b": 7.005, "c": 7.669, "alpha": 59.99, "beta": 75.12, "gamma": 78.89}, "sites": [["Tl", "2i", 0.4037, 0.7709, 0.3137], ["Hg", "2i", 0.2057, 0.7182, 0.8711], ["Se", "2i", 0.2104, 0.3291, 0.2974], ["S", "1a", 0, 0, 0]], "relaxed_in": "r²SCAN+rVV10", "starting_structure": "a calculated one from the Alexandria database"}, "ground_state": {"method": "r²SCAN+rVV10", "program": "our DFT code", "energy_above_hull_meV_per_atom": 61, "magnetic_order": "none"}, "run_times": {"this_property": ["Our DFT code, r²SCAN+rVV10 single point with Bader charges (7 atoms, 210 k-points): 11 s on 16 vCPUs (Intel Xeon)."]}}